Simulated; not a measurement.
{"formula": "YAl3O6", "space_group": "C2/c", "property": "lattice thermal conductivity", "of": {"temperature_K": 300}, "method": {"name": "the phonons' Boltzmann equation with three-phonon, four-phonon and isotope scattering, and wave-like tunnelling between branches, on forces from r²SCAN", "program": "The DFT code, phono3py 4.13 and FourPhonon 1.3, with our own scripts for the force constants", "known_error": "In our test of r²SCAN near 300 K on 44 crystals that are bonded in three dimensions, it lay typically 13% above single crystals' measured values and 50% above polycrystals', and one in ten was off by a factor of 2."}, "notes": ["The crystal is taken as perfectly ordered, and any mixing of its elements on one kind of site, as in a solid solution, would usually lower the conductivity, and greatly if their masses differ widely.", "The conductivity is a mean over directions, for the perfect lattice as it is at 0 K, whether or not that survives to this temperature.", "The force constants were fitted to the forces in 70 randomly displaced supercells, with Born charges found by perturbation theory with r²SCAN.", "The strongest bonds set the cubic forces' share, which says little of a loosely held atom.", "The carriers' medians are weighted by the heat that each mode carries, and that of the free path needn't be the product of the other two. These medians follow whichever modes still carry the heat, so more scattering can raise them.", "Branches are counted from the lowest at each wavevector.", "The phonons' mesh has 350 wavevectors, and a listed mode's share of the heat is that of all its equivalent wavevectors together. The modes nearest Γ also stand for the longer waves that the mesh misses, so their shares, and those of the lowest frequencies, depend on the mesh.", "Tunnelling between branches is in the conductivity, and is left out of the shares of the heat and of the medians.", "The grains' walls are taken to scatter every phonon. The values by axis within one grain have the bulk crystal's tunnelling.", "An element's sites are numbered in the order in which the structure lists them.", "Wavevectors q are in the reciprocal axes of the conventional cell.", "The remaining notes are on the crystal's structure and ground state.", "The gap in r²SCAN is typically 20 to 30% too narrow, by our tests."], "caution": "The crystal's structure or ground state is in some doubt; see the notes after the results.", "values": {"conductivity_W_per_m_K": 8.3, "conductivity_by_axis_W_per_m_K": {"a": 7.7, "b": 7.4, "c": 9.6}, "principal_conductivities_W_per_m_K": [7.4, 7.7, 9.9], "isotopically_pure_conductivity_W_per_m_K": 8.3, "conductivity_in_100_nm_grains_W_per_m_K": 5.7, "conductivity_by_axis_within_one_100_nm_grain_W_per_m_K": {"a": 4.9, "b": 4.9, "c": 7.1}, "frequency_below_which_heat_is_carried_in_100_nm_grains_cm-1": {"50%": 109, "90%": 372}, "percent_of_heat_by_the_lowest_three_branches_in_100_nm_grains": 63, "lattice_thermal_diffusivity_mm2_per_s": 3.1, "isochoric_heat_capacity_MJ_per_m3_K": 2.64, "heat_carriers": {"median_free_path_nm": 37, "median_speed_km_per_s": 4.3, "median_lifetime_ps": 7.7, "percent_of_heat_capacity_that_carries_half_the_heat": 0.69}, "frequency_below_which_heat_is_carried_cm-1": {"50%": 86, "90%": 303}, "percent_of_heat_by_frequency_cm-1": {"0 to 50": 21, "50 to 100": 38, "100 to 150": 18, "150 to 200": 5, "200 to 250": 4, "250 to 300": 3, "300 to 350": 3, "350 to 400": 2, "400 to 450": 1, "over 450": 4}, "percent_of_heat_by_branch": {"1": 25, "2": 31, "3": 19, "4": 2, "5": 2, "6": 1, "7 to 60": 20}, "modes_that_carry_the_most_heat": [{"branch": 3, "at": "q = (1/5, 0, 0)", "equivalent_wavevectors": 2, "frequency_cm-1": 60, "speed_km_per_s": 8.1, "lifetime_ps": 26, "percent_of_heat": 3.6}, {"branch": 2, "at": "q = (1/5, 1/5, 0)", "equivalent_wavevectors": 4, "frequency_cm-1": 47, "speed_km_per_s": 4.3, "lifetime_ps": 42, "percent_of_heat": 3.4}, {"branch": 2, "at": "q = (0, 1/5, 0)", "equivalent_wavevectors": 2, "frequency_cm-1": 42, "speed_km_per_s": 5.2, "lifetime_ps": 44, "percent_of_heat": 3.1}, {"branch": 3, "at": "q = (0, 1/5, 0)", "equivalent_wavevectors": 2, "frequency_cm-1": 63, "speed_km_per_s": 7.8, "lifetime_ps": 16, "percent_of_heat": 2.5}, {"branch": 2, "at": "q = (1/5, 0, −1/7)", "equivalent_wavevectors": 2, "frequency_cm-1": 47, "speed_km_per_s": 4.8, "lifetime_ps": 38, "percent_of_heat": 2.5}, {"branch": 2, "at": "q = (1/5, 0, 0)", "equivalent_wavevectors": 2, "frequency_cm-1": 33, "speed_km_per_s": 4.8, "lifetime_ps": 44, "percent_of_heat": 2.2}, {"branch": 1, "at": "q = (0, 0, 1/7)", "equivalent_wavevectors": 2, "frequency_cm-1": 39, "speed_km_per_s": 4.4, "lifetime_ps": 34, "percent_of_heat": 2.0}, {"branch": 1, "at": "q = (1/5, 0, 0)", "equivalent_wavevectors": 2, "frequency_cm-1": 27, "speed_km_per_s": 3.7, "lifetime_ps": 66, "percent_of_heat": 2.0}], "heat_capacity_weighted_anharmonic_linewidth_percent_of_frequency": 1.5, "cubic_forces_at_classical_thermal_displacements_percent_of_harmonic": 13, "four_phonon_percent_of_heat_carrying_phonons_scattering": 4, "tunnelling_percent_of_conductivity": 8}, "structure": {"cell": {"a": 9.83, "b": 8.524, "c": 5.253, "beta": 104.29}, "sites": [["Y", "4e", 0, 0.1819, 0.25], ["Al", "4e", 0, 0.5869, 0.25], ["Al", "8f", 0.2141, 0.1011, 0.7844], ["O", "8f", 0.1015, 0.4113, 0.1199], ["O", "8f", 0.1255, 0.2711, 0.6566], ["O", "8f", 0.1399, -0.0329, 0.5326]], "relaxed_in": "r²SCAN", "starting_structure": "a calculated one from the Alexandria database"}, "ground_state": {"method": "r²SCAN", "program": "dft", "energy_above_hull_meV_per_atom": 42, "magnetic_order": "none"}, "notes_on_the_results": {"notes": ["The direction of the lowest principal value lies along b.", "The conductivity would be 4% higher without four-phonon scattering, and unchanged in the relaxation-time approximation.", "Our own correction for the longest sound waves, which phono3py's mesh samples poorly, gives 15% of the conductivity.", "Tunnelling isn't calculated again for the mean values without four-phonon scattering, with one isotope of each element and in grains, but is held at 0.66 W/(m K).", "By the fitted force constants, the lowest optical mode at Γ is 127 cm⁻¹, with 76% of its kinetic energy on Y, 14% on Al (13% on Al2) and 10% on O; and the lowest mode of the waves that double the cell, at the zone-boundary point q = (1, 0, 0), is 90 cm⁻¹, moving the atoms mostly along c, with 48% of its kinetic energy on Y, 27% on O (14% on O2) and 26% on Al (16% on Al2).", "A separate calculation of its harmonic spectrum, by frozen waves, found no imaginary mode at its own wavevectors.", "The remaining notes are on the crystal's structure and ground state.", "The crystal's relaxation moved far from the starting structure."]}, "run_times": {"this_property": ["Drawing of randomly displaced supercells: 2 s on 4 vCPUs (AMD EPYC).", "r²SCAN single point, 68 runs: from 9 s (60 atoms, 2×2×2 k-mesh) to 29 s (100 atoms, 2×2×2 k-mesh) on 16 vCPUs (AMD EPYC), summing to 16 min.", "r²SCAN single point, 6 runs: from 11 s (60 atoms, 6 k-points) to 13 s (100 atoms, 2 k-points) on 4 vCPUs (AMD EPYC), summing to 72 s.", "r²SCAN DFPT permittivity and Born charges with their ground state (20 atoms, 48 k-points, further k-points of its own for the field's response): 12 s on 16 vCPUs (AMD EPYC).", "phono3py and FourPhonon, phonon Boltzmann transport with three-phonon scattering and randomly sampled four-phonon processes, after a fit of force constants to given forces (20 atoms, 350 three-phonon q-points): 6.1 min on 16 vCPUs (AMD EPYC).", "Together these used 6.0 vCPU-hours."]}}